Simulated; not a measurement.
{"formula": "La5Y", "space_group": "Cmmm", "property": "magnetic moments under pressure", "method": {"name": "r²SCAN, from cells of slightly less and more volume with the shape and atoms relaxed, at 0 K", "program": "dft", "known_error": "In our tests of r²SCAN on three strongly magnetic metals, the net moment's fall with pressure was within 12% of the measured one in two of them, but three times too small in YFe₂, and in 29 crystals whose d ln m/d ln V was 1 or more, another meta-GGA found no magnetic order in half, and typically differed by a factor of two in the rest."}, "notes": ["The remaining notes are on the crystal's structure and ground state.", "r²SCAN can give a metal moments that are too large, or that the real one lacks, and can choose the wrong order."], "caution": "Some of these results are doubtful; see the notes after them.", "structure": {"cell": {"a": 5.35, "b": 15.633, "c": 5.342}, "sites": [["La", "2a", 0, 0, 0], ["La", "4i", 0, 0.3338, 0], ["La", "4j", 0, 0.1679, 0.5], ["Y", "2c", 0.5, 0, 0.5]], "relaxed_in": "r²SCAN", "starting_structure": "a calculated one from the Alexandria database"}, "values": {"log_moment_slope_with_log_volume": 1.89, "hydrostatic_bulk_modulus_GPa": 24.5}, "ground_state": {"method": "r²SCAN", "program": "dft", "energy_above_hull_meV_per_atom": 6, "magnetic_order": "antiferromagnetic"}, "notes_on_the_results": {"notes": ["With 2% less and more volume (steps of 0.02 in ln V), and the shape and atoms relaxed, in the same magnetic order, the pressure changes by +0.50 and −0.48 GPa, which is a bulk modulus of 24.5 GPa. Each 1% of volume changes a by 0.35%, b by 0.27% and c by 0.38%.", "The integral of the spin density's size, which is 0.61 μB per atom, changes by −3.74% when squeezed and by +3.81% when stretched, so d ln m/d ln V is 1.89.", "Its elastic constants didn't settle whether the structure is mechanically stable, and these results are for it with its symmetry kept.", "The remaining notes are on the crystal's structure and ground state.", "In its magnetic order, a distortion shifts atoms by up to 0.02 Å, which is averaged out in the structure that is given."]}, "run_times": {"this_property": ["r²SCAN relaxation in a fixed cell, 8 runs (24 atoms, 98 k-points, spin-polarised): from 97 s (1 step) to 9.9 min (6 steps) on 16 vCPUs, summing to 33 min."]}}